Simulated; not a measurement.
{"formula": "Hf2Co3Ru", "space_group": "P6_3/mmc", "property": "Mössbauer parameters", "of": {"nucleus": "99Ru"}, "method": {"name": "r²SCAN", "program": "dft", "known_error": "In our tests its isomer shifts missed 11 measured ones by 0.06 mm/s on average, of a range of 1.9."}, "notes": ["The parameters are for atoms at rest. Velocities are for the γ ray of 89.4 keV. The coupling is eQVzz, for the excited level's tabulated quadrupole moment Q of +231 mb (Stone, IAEA, INDC(NDS)-0833, 2021).", "The hyperfine field rests on the calculated magnetic order, leaves out its orbital and dipolar parts, which can be as large, and isn't given as a value. In our tests on two oxides, with parallel spins, it was 0.9 and 2.9 times the measured one.", "The isomer shift is against Ru metal, from the density at the nucleus by a straight line that is fitted to the measured shifts of 11 sites. Four of those are complex ions, which we calculated in salts of our own choice. We haven't compared this nucleus's calculated couplings with measured ones.", "Spin–orbit coupling is left out, which can move the gradients at and beside Hf. In our tests it moved some heavy elements' by next to nothing, and Bi's in Bi₂Se₃ by over half.", "The gradients are those of the magnetic state, whose order, uneven filling of the orbitals or slight distortion can give a site a gradient or an asymmetry that the structure's symmetry forbids.", "A range runs over a site's atoms, which the magnetic state makes differ.", "The remaining notes are on the crystal's structure and ground state.", "r²SCAN puts the magnetic metals Cr, Fe and Co too low in energy beside many of their compounds, so one that has been made can seem unstable, most of all where that element is among its competing phases.", "r²SCAN can give a metal moments that are too large, or that the real one lacks, and can choose the wrong order."], "values": {"sites": {"Ru": {"isomer_shift_mm_per_s": {"from": 0.13, "to": 0.16}, "quadrupole_coupling_mm_per_s": {"from": -0.32, "to": -0.15}, "Vzz_1e21_V_per_m2": {"from": -4.08, "to": -2.0}, "asymmetry": 0, "Vzz_axis": "along c", "contact_hyperfine_field_T": null}}}, "structure": {"cell": {"a": 4.818, "c": 8.524}, "sites": [["Hf", "4f", "1/3", "2/3", 0.0726], ["Co", "6h", 0.829, 0.658, 0.25], ["Ru", "2a", 0, 0, 0]], "relaxed_in": "r²SCAN", "starting_structure": "a calculated one from the Alexandria database"}, "ground_state": {"method": "r²SCAN", "program": "dft", "energy_above_hull_meV_per_atom": 130, "magnetic_order": "antiferromagnetic"}, "notes_on_the_results": {"notes": ["At Ru the calculation gives a contact hyperfine field of size 0.0 to 22.3 T.", "By Löwdin's projections, Ru's d orbitals hold 7.46 electrons, and dxy + dx²−y² − (dxz + dyz)/2 − dz² is +0.12, with z along the axis of Vzz. These counts move charge from anions to cations, so they compare only between sites with like neighbours, and to about 0.03 electron. A positive imbalance makes Vzz more positive, but uneven p orbitals, which aren't counted, often outweigh it."]}, "run_times": {"this_property": ["r²SCAN single point with electric field gradients, 2 runs (24 atoms, spin-polarised): 2.4 min (300 k-points) and 5.0 min (676 k-points) on 16 vCPUs (Intel Xeon).", "r²SCAN single point (24 atoms, 300 k-points, spin-polarised): 61 s on 16 vCPUs (AMD EPYC).", "Together these used 2.2 vCPU-hours."]}}